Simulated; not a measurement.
{"formula": "Pt3Cu2", "space_group": "R-3m", "property": "relaxed structure and formation energy", "method": {"name": "r²SCAN", "program": "dft", "known_error": "On alloys and other crystals with few anions or none in our tests, it missed measured formation enthalpies by 0.05 eV per atom and volumes by 1.5% on average. Its competing phases and elements may have used one too. Put on one zero, their energies agreed within 0.13 meV per atom in nine of ten, but about one magnetic run in fifty ended in another state."}, "notes": ["A learned potential took the relaxation's first steps, and DFT finished it. No distortion of lower symmetry was looked for, except any that an order of spins or orbitals brings, so the crystal may be unstable against one.", "The values with spin–orbit coupling rest on a further run, with no atom moved. All the others leave it out.", "The hull is built from a list of measured and predicted phases of these elements, in the same method. Most of those were relaxed by a learned potential and then loosely by DFT, which in a few left the potential's cell as it was.", "In our tests the cohesive energies of 22 transition metals missed by 0.4 eV per atom on average, and a compound carries its elements' errors in proportion.", "The states at the Fermi level are averaged over about 0.1 eV.", "A label such as Pt1 counts that element's sites, in the structure's order.", "The formation energy is relative to fcc Pt and fcc Cu.", "Our list of phases has no other structure of this formula, so none was compared."], "values": {"formation_energy_eV_per_atom": -0.148, "energy_above_hull_meV_per_atom": 19, "cohesive_energy_eV_per_atom": 5.11, "band_gap_eV": 0.0, "states_at_fermi_level_per_eV_per_atom": 0.79, "unenhanced_sommerfeld_coefficient_mJ_per_K2_per_mol_of_atoms": 1.86, "density_g_per_cm3": 16.94, "volume_Å3_per_atom": 13.97, "magnetic_order": "none", "formation_energy_with_spin_orbit_eV_per_atom": -0.142, "band_gap_with_spin_orbit_eV": 0.0, "states_at_fermi_level_with_spin_orbit_per_eV_per_atom": 0.71, "dimensions_of_bonding": 3, "is_polar": false, "nearest_neighbours_Å": {"Pt–Cu": 2.63}, "neighbours": {"Pt1": "6 Cu at 2.64 Å and 6 Pt at 2.72 Å [cuboctahedron]", "Pt2": "3 Cu at 2.63 Å and 9 Pt (6 at 2.72 and 3 at 2.89 Å) [cuboctahedron]", "Cu": "6 Pt (3 at 2.63 and 3 at 2.64 Å) and 6 Cu at 2.72 Å [cuboctahedron]"}, "lowest_mixture_of_other_formulas": [{"formula": "PtCu", "space_group": "R-3m", "share_of_atoms": 0.6, "formation_energy_eV_per_atom": -0.184, "structure_is_from": "the Materials Project"}, {"formula": "Pt3Cu", "space_group": "Cmmm", "share_of_atoms": 0.4, "formation_energy_eV_per_atom": -0.141, "structure_is_from": "Alexandria"}], "energy_above_that_mixture_meV_per_atom": 19}, "structure": {"cell": {"a": 2.72, "c": 32.683}, "sites": [["Pt", "3a", 0, 0, 0], ["Pt", "6c", 0, 0, 0.2038], ["Cu", "6c", 0, 0, 0.3984]], "relaxed_in": "r²SCAN", "before_relaxation": {"source": "a calculated one from the Alexandria database", "space_group": "R-3m", "cell": {"a": 2.755, "c": 32.752}, "sites": [["Pt", "3a", 0, 0, 0], ["Pt", "6c", 0, 0, 0.2032], ["Cu", "6c", 0, 0, 0.3988]]}}, "notes_on_the_results": {"notes": ["The relaxed crystal is itself among the listed phases, one from Alexandria.", "No lower state came from starting with parallel or opposed spins."]}, "run_times": {"relaxation_and_ground_state": ["The learned potential PET-MAD, first guess at the structure, which DFT may not use (5 atoms): 11 s on 4 vCPUs (AMD EPYC).", "r²SCAN single point, 11 runs: from 7 s (5 atoms, 169 k-points, spin-polarised) to 14 s (5 atoms, 1,568 k-points) on 4 vCPUs (AMD EPYC), summing to 1.8 min.", "r²SCAN single point, 2 runs (10 atoms, 392 k-points, spin-polarised, light settings): 11 to 12 s each on 16 vCPUs (AMD EPYC).", "r²SCAN relaxation (5 atoms, 675 k-points, 6 steps): 13 s on 4 vCPUs (AMD EPYC).", "r²SCAN relaxation (5 atoms, 1,568 k-points, 6 steps): 6 s on 16 vCPUs (AMD EPYC).", "r²SCAN single point with band energies (5 atoms, 675 k-points, bands at 315 k-points): 17 s on 4 vCPUs (AMD EPYC).", "r²SCAN single point with density of states (5 atoms, 289 k-points, 2,312-point k-mesh for the density of states): 10 s on 4 vCPUs (AMD EPYC).", "r²SCAN+SOC single point with density of states (5 atoms, 289 k-points, 2,312-point k-mesh for the density of states): 13 s on 16 vCPUs (AMD EPYC).", "Together these used 22 vCPU-minutes."]}}